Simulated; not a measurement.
{"formula": "NiRuF6", "space_group": "R-3", "property": "Bader charges", "method": {"name": "r²SCAN+U (U = 2.4 eV on Ni), with Bader's analysis of the density", "program": "our DFT code", "known_error": "In our tests on over 100 crystals, our DFT code's and VASP's mean charges of an element differed by 0.01 e in the median, and by about 0.3 e at most, in perchlorates, where our DFT code's match a calculation with all the electrons."}, "notes": ["A Bader charge is not an oxidation state: in a salt it's usually smaller, and in an alloy it also counts how the atoms share the space.", "Our own script averages the atoms' charges, and gives any maximum of the density on a bond between two like atoms of a non-metal or metalloid to those atoms.", "The remaining notes are on the crystal's structure and ground state.", "r²SCAN+U can choose the wrong magnetic order, or give one to a crystal that really has none."], "caution": "The crystal's structure or ground state is in some doubt; see the notes after the results.", "values": {"mean_charges_e": {"Ni": 1.55, "Ru": 2.24, "F": -0.63}, "mean_basin_volumes_Å3": {"Ni": 8.6, "Ru": 10.4, "F": 12.9}}, "structure": {"cell": {"a": 4.946, "c": 13.698}, "sites": [["Ni", "3a", 0, 0, 0], ["Ru", "3b", 0, 0, 0.5], ["F", "18f", 0.009, 0.3608, 0.2492]], "relaxed_in": "r²SCAN+U (U = 2.4 eV on Ni)", "starting_structure": "a calculated one, made by putting other elements into a structure from the Materials Project or the Crystallography Open Database and relaxing it with the learned potential PET-OMat"}, "ground_state": {"method": "r²SCAN+U", "program": "our DFT code", "energy_above_hull_meV_per_atom": 0, "magnetic_order": "antiferromagnetic"}, "notes_on_the_results": {"notes": ["The remaining notes are on the crystal's structure and ground state.", "In its magnetic order, a distortion strains the crystal by up to 0.8% and shifts atoms by up to 0.02 Å, which is averaged out in the structure that is given.", "The crystal has moments on Ru, which has no U, and in our tests on such compounds the gap in r²SCAN+U was typically a third of HSE06's.", "The ground state leaves out spin–orbit coupling, which is strong on Ru, and can change or remove the moments, and with them the order and any gap."]}, "run_times": {"this_property": ["Our DFT code, r²SCAN+U single point with Bader charges (16 atoms, 256 k-points, spin-polarised): 72 s on 16 vCPUs (AMD EPYC)."]}}